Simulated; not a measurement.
{"formula": "Cs2NaErF6", "space_group": "Fm-3m", "property": "large polarons", "method": {"name": "r²SCAN, by Fröhlich's model and Feynman's solution of it, from the band masses, the Born charges and the vibrations at Γ", "program": "our DFT code", "known_error": "In our tests on six simple semiconductors and halides, the electrons' coupling lay within 20% of the value that follows from measurements in five (listed by Devreese, arXiv:cond-mat/0004497) and was half of it in CuCl (whose measured phonon we took from memory), and holes, edges of d or f bands and compounds of Pb, Bi or Po weren't tested; none of those tests used our PAW files with 4f in the core."}, "notes": ["With 4f held in the core, the band edges are those of the other electrons, and the real crystal may have a 4f level between them.", "Masses are in electron masses, at the polar phonons' energy from each band edge, and α is the Fröhlich coupling. The model leaves out short-range forces, which can trap a carrier whatever its α.", "The remaining notes are on the crystal's structure and ground state.", "Er is calculated as trivalent, with its 4f electrons held in the core, so their moment and levels are left out. Its PAW file is pslibrary's, regenerated with an added f projector that was set by agreement with VASP.", "The gap in r²SCAN is usually too narrow, but the 4f levels that are left out, above all Pr's and Tb's, can really lie inside a wide gap, and make the real one narrower still."], "caution": "Some of these results are doubtful; see the notes after them.", "values": {"electron_frohlich_coupling": 4.2, "electron_polaron_binding_meV": 160, "electron_polaron_mass_m_e": 1.2, "hole_frohlich_coupling": 18.9, "hole_polaron_binding_meV": null, "hole_polaron_mass_m_e": null, "mean_longitudinal_polar_phonon_meV": 36}, "structure": {"cell": {"a": 8.986}, "sites": [["Cs", "8c", 0.25, 0.25, 0.25], ["Na", "4a", 0, 0, 0], ["Er", "4b", 0.5, 0.5, 0.5], ["F", "24e", 0.2608, 0, 0]], "relaxed_in": "r²SCAN", "starting_structure": "a calculated one from the Materials Project"}, "ground_state": {"method": "r²SCAN", "program": "our DFT code", "energy_above_hull_meV_per_atom": 0, "magnetic_order_without_4f_moments": "none"}, "notes_on_the_results": {"notes": ["ε∞ is 2.23 and ε₀ is 7.40, and 1/ε∞ − 1/ε₀, as a mean over directions, is 0.313. The longitudinal polar modes that screen most lie between 31 and 54 meV.", "Electrons, at Γ: the conductivity mass is 0.45, and α uses ⟨√m⟩² = 0.45. Summed over the polar modes, α is 4.20, and with a mean phonon of 36 meV the length √(ħ/2mω) is 15.3 Å. The polaron is bound by 160 meV, and its mass is 1.2.", "Holes, at Γ: the conductivity mass is 9.7, and α uses ⟨√m⟩² = 9.2, over 6 bands. Summed over the polar modes, α is 18.89, and with a mean phonon of 36 meV the length √(ħ/2mω) is 3.4 Å. The polaron is bound by 1460 meV, and its mass is 25000. The bands' mixing, which is left out, would make the polaron heavier. By direction and band, the masses run from about 0.95 to 70 or more, so one mass stands for them only roughly. The polaron's binding and mass count as no value, since so strongly coupled a carrier may well trap itself and hop, which a large polaron's model doesn't describe."]}, "run_times": {"this_property": ["Our DFT code, r²SCAN DFPT Γ-point phonons, permittivity and Born charges with their ground state (10 atoms, 4×4×4 k-mesh): 2.2 min on 4 vCPUs (AMD EPYC).", "Our DFT code, r²SCAN single point with band energies (10 atoms, 4×4×4 k-mesh, bands at 49 k-points): 13 s on 4 vCPUs (AMD EPYC).", "Together these used 9.9 vCPU-minutes."]}}